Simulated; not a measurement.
{"material": "amorphous Ti₀.₆La₀.₄O₁.₈ on 4H-SiC", "family": "amorphous insulators on GaN and silicon carbide", "design": {"channel": "4H-SiC", "host": "Ti", "guest": "La", "share": 0.4, "nitrogen": 0}, "what": "one periodic stack of amorphous Ti₀.₆La₀.₄O₁.₈ and 4H-SiC(0001), with two interfaces", "formula": "La14Ti21C120H24O75Si120", "method": "Quenched from the melt with the learned potential PET-MAD, and partly relaxed in r²SCAN with the channel's inner planes held. The barriers use this stack's line-up, HSE06 edges for the channel, and dielectric-dependent PBE0 edges for the vibrating glass. The channel is two mirrored halves, whose backs are capped with hydrogen and face each other across a gap.", "check_against_measurements": {"summary": "Barriers for holes were compared with 18 photoemission values from three groups, mostly of simple oxides on GaN. A change of insulator within one group's values was 0.63 eV off, against 1.03 eV for predicting no change, but among the metal oxides alone it was hardly better than predicting no change. Barriers for electrons failed the same check (1.6 eV off, no better than no change), and oxynitrides, the interface's own dipole and the other properties are unchecked.", "properties": {"barrier for holes": {"bar": "missed, with an error in a change of 0.63 eV, where 0.5 was allowed and predicting no change gives 1.03", "least_change_taken_as_resolved": "0.65 eV"}}, "failed": {"barrier for electrons": "an error in a change of 1.63 eV, against a bar of 0.50 and 1.60 for predicting no change"}}, "known_limit": "Against 12 measured cases on GaN and SiC, ten of this method's conduction edges were within about 0.8 eV, as often high as low. MgO's was about 3 eV too low, and that of an oxide of Al and Ti 1.5 eV too high. So a change in the barrier for electrons between insulators was no better than predicting none.", "caveats": ["By our own rule, a cell is partly crystallised if its cations' strongest Bragg peak is over half a perfect crystal's. Glassy ones have 0.15 to 0.4 of it, and some lie between.", "The hybrid's gaps of these glasses can miss those of real films by about 2 eV either way. Silica's is 9.9 eV against a measured 8.9 (Afanas'ev and Stesmans, 2000), and MgO's barriers on GaN are 2.3 eV for holes and 0.1 for electrons, against a measured 1.2 and 2.8 (Supardan and colleagues, 2019)."], "quench_ps": 13.8, "partly_crystallised": false, "strongest_bragg_peak_of_the_cations": 0.186, "barriers_ev": {"electrons": -0.244, "holes": 2.136}, "r2scan_gap_at_one_k_point_ev": 1.644, "largest_force_left_ev_angstrom": 0.081, "structure_from_learned_potential": {"lattice_angstrom": [[9.228, 5.328, 0.0], [-9.228, 5.328, 0.0], [0.0, 0.0, 45.1]], "sites_fractional": [["Si", 0.9982, 0.5032, 0.6093], ["Si", 0.1699, 0.8366, 0.608], ["Si", 0.9984, 0.0004, 0.6056], ["Si", 0.1652, 0.3282, 0.6084], ["Si", 0.3257, 0.6635, 0.6097], ["Si", 0.3286, 0.166, 0.6069], ["Si", 0.501, 0.4996, 0.6095], ["Si", 0.6648, 0.8352, 0.6065], ["Si", 0.4998, 0.0038, 0.6068], ["Si", 0.6646, 0.3321, 0.6071], ["Si", 0.8331, 0.6693, 0.608], ["Si", 0.8321, 0.1685, 0.6077], ["C", 0.1645, 0.6682, 0.594], ["C", 0.3331, 0.002, 0.5932], ["C", 0.1643, 0.1649, 0.5925], ["C", 0.3327, 0.4991, 0.5952], ["C", 0.4957, 0.8328, 0.5949], ["C", 0.4974, 0.3325, 0.5941], ["C", 0.6658, 0.6673, 0.594], ["C", 0.8323, 0.0018, 0.593], ["C", 0.6664, 0.1674, 0.5929], ["C", 0.831, 0.5014, 0.5943], ["C", 0.0008, 0.8335, 0.594], ["C", 0.0006, 0.3356, 0.595], ["Si", 0.1663, 0.6668, 0.5523], ["Si", 0.3332, 0.0002, 0.5516], ["Si", 0.1664, 0.1666, 0.5513], ["Si", 0.3332, 0.4999, 0.5528], ["Si", 0.4987, 0.8328, 0.5523], ["Si", 0.4994, 0.3333, 0.5521], ["Si", 0.6662, 0.6662, 0.552], ["Si", 0.8332, 0.0006, 0.5514], ["Si", 0.6667, 0.1668, 0.5515], ["Si", 0.8331, 0.5005, 0.5522], ["Si", 0.0002, 0.8328, 0.5518], ["Si", 0.0004, 0.3342, 0.5525], ["C", 0.1667, 0.5, 0.538], ["C", 0.3333, 0.8333, 0.538], ["C", 0.1667, 1.0, 0.538], ["C", 0.3333, 0.3333, 0.538], ["C", 0.5, 0.6667, 0.538], ["C", 0.5, 0.1667, 0.538], ["C", 0.6667, 0.5, 0.538], ["C", 0.8333, 0.8333, 0.538], ["C", 0.6667, 1.0, 0.538], ["C", 0.8333, 0.3333, 0.538], ["C", 0.0, 0.6667, 0.538], ["C", 0.0, 0.1667, 0.538], ["Si", 0.1667, 0.5, 0.496], ["Si", 0.3333, 0.8333, 0.496], ["Si", 0.1667, 1.0, 0.496], ["Si", 0.3333, 0.3333, 0.496], ["Si", 0.5, 0.6667, 0.496], ["Si", 0.5, 0.1667, 0.496], ["Si", 0.6667, 0.5, 0.496], ["Si", 0.8333, 0.8333, 0.496], ["Si", 0.6667, 1.0, 0.496], ["Si", 0.8333, 0.3333, 0.496], ["Si", 0.0, 0.6667, 0.496], ["Si", 0.0, 0.1667, 0.496], ["C", 0.1667, 0.6667, 0.482], ["C", 0.3333, 0.0, 0.482], ["C", 0.1667, 0.1667, 0.482], ["C", 0.3333, 0.5, 0.482], ["C", 0.5, 0.8333, 0.482], ["C", 0.5, 0.3333, 0.482], ["C", 0.6667, 0.6667, 0.482], ["C", 0.8333, 0.0, 0.482], ["C", 0.6667, 0.1667, 0.482], ["C", 0.8333, 0.5, 0.482], ["C", 0.0, 0.8333, 0.482], ["C", 0.0, 0.3333, 0.482], ["Si", 0.1667, 0.6667, 0.4401], ["Si", 0.3333, 0.0, 0.4401], ["Si", 0.1667, 0.1667, 0.4401], ["Si", 0.3333, 0.5, 0.4401], ["Si", 0.5, 0.8333, 0.4401], ["Si", 0.5, 0.3333, 0.4401], ["Si", 0.6667, 0.6667, 0.4401], ["Si", 0.8333, 0.0, 0.4401], ["Si", 0.6667, 0.1667, 0.4401], ["Si", 0.8333, 0.5, 0.4401], ["Si", 0.0, 0.8333, 0.4401], ["Si", 0.0, 0.3333, 0.4401], ["C", 1.0, 0.5, 0.4263], ["C", 0.1667, 0.8333, 0.4263], ["C", 0.0, 0.0, 0.4263], ["C", 0.1667, 0.3333, 0.4263], ["C", 0.3333, 0.6667, 0.4263], ["C", 0.3333, 0.1667, 0.4263], ["C", 0.5, 0.5, 0.4263], ["C", 0.6667, 0.8333, 0.4263], ["C", 0.5, 1.0, 0.4263], ["C", 0.6667, 0.3333, 0.4263], ["C", 0.8333, 0.6667, 0.4263], ["C", 0.8333, 0.1667, 0.4263], ["Si", 1.0, 0.5, 0.3843], ["Si", 0.1667, 0.8333, 0.3843], ["Si", 0.0, 0.0, 0.3843], ["Si", 0.1667, 0.3333, 0.3843], ["Si", 0.3333, 0.6667, 0.3843], ["Si", 0.3333, 0.1667, 0.3843], ["Si", 0.5, 0.5, 0.3843], ["Si", 0.6667, 0.8333, 0.3843], ["Si", 0.5, 1.0, 0.3843], ["Si", 0.6667, 0.3333, 0.3843], ["Si", 0.8333, 0.6667, 0.3843], ["Si", 0.8333, 0.1667, 0.3843], ["C", 0.1667, 0.6667, 0.3703], ["C", 0.3333, 0.0, 0.3703], ["C", 0.1667, 0.1667, 0.3703], ["C", 0.3333, 0.5, 0.3703], ["C", 0.5, 0.8333, 0.3703], ["C", 0.5, 0.3333, 0.3703], ["C", 0.6667, 0.6667, 0.3703], ["C", 0.8333, 0.0, 0.3703], ["C", 0.6667, 0.1667, 0.3703], ["C", 0.8333, 0.5, 0.3703], ["C", 0.0, 0.8333, 0.3703], ["C", 0.0, 0.3333, 0.3703], ["H", 0.1667, 0.6667, 0.3466], ["H", 0.3333, 0.0, 0.3466], ["H", 0.1667, 0.1667, 0.3466], ["H", 0.3333, 0.5, 0.3466], ["H", 0.5, 0.8333, 0.3466], ["H", 0.5, 0.3333, 0.3466], ["H", 0.6667, 0.6667, 0.3466], ["H", 0.8333, 0.0, 0.3466], ["H", 0.6667, 0.1667, 0.3466], ["H", 0.8333, 0.5, 0.3466], ["H", 0.0, 0.8333, 0.3466], ["H", 0.0, 0.3333, 0.3466], ["Si", 0.0035, 0.504, 0.0012], ["Si", 0.1645, 0.8354, 0.0008], ["Si", 0.0038, 0.0041, 0.9992], ["Si", 0.1633, 0.3347, 0.0007], ["Si", 0.3317, 0.6708, 0.9996], ["Si", 0.3341, 0.1761, 0.9992], ["Si", 0.503, 0.5045, 0.9989], ["Si", 0.6686, 0.8399, 0.998], ["Si", 0.4964, 0.0017, 0.0011], ["Si", 0.6702, 0.339, 0.0006], ["Si", 0.8347, 0.6702, 0.9998], ["Si", 0.8296, 0.1711, 0.0009], ["C", 0.1685, 0.6716, 0.0149], ["C", 0.3308, 0.005, 0.0131], ["C", 0.1673, 0.1708, 0.0143], ["C", 0.3337, 0.5032, 0.0127], ["C", 0.4999, 0.8358, 0.0133], ["C", 0.5025, 0.3387, 0.0135], ["C", 0.667, 0.6714, 0.0128], ["C", 0.8351, 0.0045, 0.0129], ["C", 0.6631, 0.1687, 0.0146], ["C", 0.8358, 0.5039, 0.0142], ["C", 1.0, 0.8365, 0.0139], ["C", 0.9985, 0.335, 0.0144], ["Si", 0.1672, 0.6677, 0.0563], ["Si", 0.3327, 0.001, 0.0557], ["Si", 0.1667, 0.1672, 0.0558], ["Si", 0.3337, 0.5007, 0.0554], ["Si", 0.5001, 0.8335, 0.0555], ["Si", 0.5004, 0.3344, 0.0556], ["Si", 0.6665, 0.6675, 0.0552], ["Si", 0.8336, 0.0005, 0.0553], ["Si", 0.6659, 0.1669, 0.0562], ["Si", 0.8337, 0.5007, 0.0559], ["Si", 0.9999, 0.8338, 0.0558], ["Si", 0.9997, 0.3332, 0.0561], ["C", 0.1667, 0.5, 0.0697], ["C", 0.3333, 0.8333, 0.0697], ["C", 0.1667, 1.0, 0.0697], ["C", 0.3333, 0.3333, 0.0697], ["C", 0.5, 0.6667, 0.0697], ["C", 0.5, 0.1667, 0.0697], ["C", 0.6667, 0.5, 0.0697], ["C", 0.8333, 0.8333, 0.0697], ["C", 0.6667, 1.0, 0.0697], ["C", 0.8333, 0.3333, 0.0697], ["C", 0.0, 0.6667, 0.0697], ["C", 0.0, 0.1667, 0.0697], ["Si", 0.1667, 0.5, 0.1117], ["Si", 0.3333, 0.8333, 0.1117], ["Si", 0.1667, 1.0, 0.1117], ["Si", 0.3333, 0.3333, 0.1117], ["Si", 0.5, 0.6667, 0.1117], ["Si", 0.5, 0.1667, 0.1117], ["Si", 0.6667, 0.5, 0.1117], ["Si", 0.8333, 0.8333, 0.1117], ["Si", 0.6667, 1.0, 0.1117], ["Si", 0.8333, 0.3333, 0.1117], ["Si", 0.0, 0.6667, 0.1117], ["Si", 0.0, 0.1667, 0.1117], ["C", 0.1667, 0.6667, 0.1256], ["C", 0.3333, 0.0, 0.1256], ["C", 0.1667, 0.1667, 0.1256], ["C", 0.3333, 0.5, 0.1256], ["C", 0.5, 0.8333, 0.1256], ["C", 0.5, 0.3333, 0.1256], ["C", 0.6667, 0.6667, 0.1256], ["C", 0.8333, 0.0, 0.1256], ["C", 0.6667, 0.1667, 0.1256], ["C", 0.8333, 0.5, 0.1256], ["C", 0.0, 0.8333, 0.1256], ["C", 0.0, 0.3333, 0.1256], ["Si", 0.1667, 0.6667, 0.1675], ["Si", 0.3333, 0.0, 0.1675], ["Si", 0.1667, 0.1667, 0.1675], ["Si", 0.3333, 0.5, 0.1675], ["Si", 0.5, 0.8333, 0.1675], ["Si", 0.5, 0.3333, 0.1675], ["Si", 0.6667, 0.6667, 0.1675], ["Si", 0.8333, 0.0, 0.1675], ["Si", 0.6667, 0.1667, 0.1675], ["Si", 0.8333, 0.5, 0.1675], ["Si", 0.0, 0.8333, 0.1675], ["Si", 0.0, 0.3333, 0.1675], ["C", 1.0, 0.5, 0.1813], ["C", 0.1667, 0.8333, 0.1813], ["C", 0.0, 0.0, 0.1813], ["C", 0.1667, 0.3333, 0.1813], ["C", 0.3333, 0.6667, 0.1813], ["C", 0.3333, 0.1667, 0.1813], ["C", 0.5, 0.5, 0.1813], ["C", 0.6667, 0.8333, 0.1813], ["C", 0.5, 1.0, 0.1813], ["C", 0.6667, 0.3333, 0.1813], ["C", 0.8333, 0.6667, 0.1813], ["C", 0.8333, 0.1667, 0.1813], ["Si", 1.0, 0.5, 0.2233], ["Si", 0.1667, 0.8333, 0.2233], ["Si", 0.0, 0.0, 0.2233], ["Si", 0.1667, 0.3333, 0.2233], ["Si", 0.3333, 0.6667, 0.2233], ["Si", 0.3333, 0.1667, 0.2233], ["Si", 0.5, 0.5, 0.2233], ["Si", 0.6667, 0.8333, 0.2233], ["Si", 0.5, 1.0, 0.2233], ["Si", 0.6667, 0.3333, 0.2233], ["Si", 0.8333, 0.6667, 0.2233], ["Si", 0.8333, 0.1667, 0.2233], ["C", 0.1667, 0.6667, 0.2373], ["C", 0.3333, 0.0, 0.2373], ["C", 0.1667, 0.1667, 0.2373], ["C", 0.3333, 0.5, 0.2373], ["C", 0.5, 0.8333, 0.2373], ["C", 0.5, 0.3333, 0.2373], ["C", 0.6667, 0.6667, 0.2373], ["C", 0.8333, 0.0, 0.2373], ["C", 0.6667, 0.1667, 0.2373], ["C", 0.8333, 0.5, 0.2373], ["C", 0.0, 0.8333, 0.2373], ["C", 0.0, 0.3333, 0.2373], ["H", 0.1667, 0.6667, 0.261], ["H", 0.3333, 0.0, 0.261], ["H", 0.1667, 0.1667, 0.261], ["H", 0.3333, 0.5, 0.261], ["H", 0.5, 0.8333, 0.261], ["H", 0.5, 0.3333, 0.261], ["H", 0.6667, 0.6667, 0.261], ["H", 0.8333, 0.0, 0.261], ["H", 0.6667, 0.1667, 0.261], ["H", 0.8333, 0.5, 0.261], ["H", 0.0, 0.8333, 0.261], ["H", 0.0, 0.3333, 0.261], ["O", 0.094, 0.2048, 0.7574], ["O", 0.5077, 0.1972, 0.8229], ["O", 0.5009, 0.177, 0.6918], ["Ti", 0.691, 0.1863, 0.6695], ["O", 0.4766, 0.4433, 0.7145], ["O", 0.5118, 0.4956, 0.6456], ["O", 0.8117, 0.4427, 0.8125], ["O", 0.1633, 0.8277, 0.9633], ["O", 0.6661, 0.039, 0.6946], ["O", 0.6695, 0.6675, 0.7551], ["Ti", 0.3197, 0.1181, 0.8307], ["Ti", 0.8146, 0.8383, 0.6643], ["O", 0.2289, 0.9341, 0.7525], ["O", 0.9229, 0.3569, 0.7613], ["Ti", 0.461, 0.5206, 0.8218], ["O", 0.8353, 0.9126, 0.8442], ["La", 0.6864, 0.2083, 0.7878], ["La", 0.9134, 0.5868, 0.7688], ["O", 0.3073, 0.1511, 0.6437], ["O", 0.9246, 0.9643, 0.6968], ["O", 0.0156, 0.9738, 0.8981], ["O", 0.771, 0.4112, 0.8744], ["La", 0.7214, 0.5322, 0.9267], ["O", 0.3436, 0.5647, 0.8415], ["Ti", 0.124, 0.1253, 0.673], ["Ti", 0.7883, 0.5486, 0.8402], ["O", 0.7366, 0.1186, 0.8333], ["O", 0.1755, 0.6769, 0.7823], ["O", 0.8728, 0.7146, 0.8097], ["Ti", 0.383, 0.0774, 0.7276], ["O", 0.0282, 0.5159, 0.9657], ["O", 0.6085, 0.5163, 0.8439], ["Ti", 0.6004, 0.7947, 0.7714], ["O", 0.986, 0.5886, 0.9165], ["O", 0.5002, 0.4969, 0.9616], ["Ti", 0.6534, 0.9241, 0.8296], ["O", 0.7066, 0.7104, 0.6933], ["O", 0.0934, 0.5309, 0.8608], ["O", 0.6573, 0.396, 0.7572], ["Ti", 0.1545, 0.6748, 0.9421], ["O", 0.1925, 0.8569, 0.6447], ["La", 0.5108, 0.7787, 0.922], ["O", 0.5262, 0.8803, 0.8619], ["Ti", 0.9116, 0.8995, 0.8048], ["O", 0.7172, 0.7479, 0.9034], ["Ti", 0.8693, 0.8318, 0.8782], ["O", 0.7005, 0.9108, 0.7382], ["La", 0.1906, 0.4802, 0.7602], ["O", 0.3474, 0.5137, 0.913], ["O", 0.3036, 0.6509, 0.6452], ["Ti", 0.9538, 0.4569, 0.8876], ["O", 0.2881, 0.9273, 0.8118], ["O", 0.5052, 0.0428, 0.7491], ["La", 0.6762, 0.4727, 0.6836], ["O", 0.8069, 0.3277, 0.6941], ["O", 0.6684, 0.8503, 0.962], ["Ti", 0.6311, 0.1565, 0.9434], ["O", 0.6784, 0.8463, 0.6428], ["O", 0.0182, 0.0088, 0.9633], ["O", 0.1177, 0.0461, 0.8059], ["O", 0.8331, 0.6645, 0.964], ["O", 0.3472, 0.9018, 0.7], ["Ti", 0.5055, 0.4214, 0.7523], ["La", 0.5945, 0.1479, 0.8704], ["La", 0.9157, 0.0927, 0.9303], ["O", 0.8992, 0.6754, 0.7202], ["O", 0.6643, 0.3244, 0.6432], ["O", 0.4236, 0.7546, 0.7537], ["O", 0.6796, 0.3394, 0.964], ["O", 0.7812, 0.9523, 0.7919], ["O", 0.1591, 0.3323, 0.9637], ["O", 0.165, 0.5308, 0.7133], ["La", 0.2733, 0.7694, 0.8525], ["O", 0.8128, 0.1796, 0.9648], ["La", 0.8955, 0.1762, 0.7218], ["O", 0.8178, 0.1676, 0.6437], ["La", 0.2446, 0.0277, 0.9227], ["O", 0.3196, 0.0372, 0.8668], ["O", 0.5839, 0.714, 0.8108], ["Ti", 0.3499, 0.0235, 0.6672], ["O", 0.6736, 0.0586, 0.9145], ["O", 0.5331, 0.2056, 0.9168], ["O", 0.9941, 0.5181, 0.6448], ["O", 0.9725, 0.3032, 0.8984], ["La", 0.3284, 0.4948, 0.6787], ["La", 0.1054, 0.6636, 0.6832], ["O", 0.3547, 0.2083, 0.7523], ["O", 0.837, 0.6886, 0.6451], ["Ti", 0.517, 0.8792, 0.7152], ["Ti", 0.8179, 0.7926, 0.7276], ["O", 0.1666, 0.2999, 0.6439], ["O", 0.4989, 0.0256, 0.6434], ["O", 0.3331, 0.1955, 0.9631], ["O", 0.3197, 0.2941, 0.8365], ["O", 0.4741, 0.7328, 0.6951], ["O", 0.9615, 0.9034, 0.7606], ["O", 0.2206, 0.0516, 0.6949], ["O", 0.9902, 0.9944, 0.6424], ["O", 0.5255, 0.9151, 0.7986], ["Ti", 0.328, 0.8635, 0.7772], ["Ti", 0.147, 0.077, 0.7647], ["O", 0.2366, 0.2376, 0.9119], ["O", 0.2774, 0.7813, 0.9099], ["O", 0.3215, 0.6772, 0.9627], ["O", 0.9176, 0.6979, 0.8672], ["Ti", 0.3168, 0.3749, 0.9407], ["La", 0.1983, 0.3633, 0.8715], ["O", 0.1203, 0.2483, 0.6979], ["O", 0.4052, 0.4658, 0.7818], ["O", 0.4907, 0.0052, 0.9641]]}, "structure_after_r2scan": {"lattice_angstrom": [[9.228, 5.328, 0.0], [-9.228, 5.328, 0.0], [0.0, 0.0, 45.1]], "sites_fractional": [["Si", 0.9977, 0.5008, 0.6091], ["Si", 0.1704, 0.8338, 0.6077], ["Si", 0.9986, 0.9984, 0.6054], ["Si", 0.1655, 0.3261, 0.6085], ["Si", 0.3256, 0.6598, 0.6099], ["Si", 0.3289, 0.1635, 0.607], ["Si", 0.5025, 0.4976, 0.6091], ["Si", 0.6656, 0.8333, 0.6065], ["Si", 0.5008, 0.0014, 0.6064], ["Si", 0.6649, 0.3294, 0.6069], ["Si", 0.8337, 0.6675, 0.6075], ["Si", 0.8326, 0.1665, 0.6073], ["C", 0.1649, 0.6656, 0.5941], ["C", 0.3337, 1.0, 0.5932], ["C", 0.1648, 0.1631, 0.5926], ["C", 0.3335, 0.497, 0.5953], ["C", 0.4959, 0.8301, 0.5951], ["C", 0.4977, 0.3301, 0.5942], ["C", 0.6664, 0.6659, 0.5938], ["C", 0.8325, 1.0, 0.593], ["C", 0.6669, 0.1655, 0.5927], ["C", 0.8308, 0.4992, 0.5942], ["C", 0.0017, 0.832, 0.5939], ["C", 0.0011, 0.334, 0.595], ["Si", 0.1663, 0.6663, 0.5523], ["Si", 0.3333, 1.0, 0.5516], ["Si", 0.1665, 0.1663, 0.5513], ["Si", 0.3333, 0.4995, 0.5528], ["Si", 0.4986, 0.8322, 0.5523], ["Si", 0.4992, 0.3327, 0.5521], ["Si", 0.6663, 0.666, 0.552], ["Si", 0.8332, 0.0003, 0.5514], ["Si", 0.6667, 0.1665, 0.5514], ["Si", 0.8329, 0.5, 0.5521], ["Si", 0.0005, 0.8326, 0.5518], ["Si", 0.0006, 0.3339, 0.5525], ["C", 0.1667, 0.5, 0.538], ["C", 0.3333, 0.8333, 0.538], ["C", 0.1667, 1.0, 0.538], ["C", 0.3333, 0.3333, 0.538], ["C", 0.5, 0.6667, 0.538], ["C", 0.5, 0.1667, 0.538], ["C", 0.6667, 0.5, 0.538], ["C", 0.8333, 0.8333, 0.538], ["C", 0.6667, 1.0, 0.538], ["C", 0.8333, 0.3333, 0.538], ["C", 0.0, 0.6667, 0.538], ["C", 0.0, 0.1667, 0.538], ["Si", 0.1667, 0.5, 0.496], ["Si", 0.3333, 0.8333, 0.496], ["Si", 0.1667, 1.0, 0.496], ["Si", 0.3333, 0.3333, 0.496], ["Si", 0.5, 0.6667, 0.496], ["Si", 0.5, 0.1667, 0.496], ["Si", 0.6667, 0.5, 0.496], ["Si", 0.8333, 0.8333, 0.496], ["Si", 0.6667, 1.0, 0.496], ["Si", 0.8333, 0.3333, 0.496], ["Si", 0.0, 0.6667, 0.496], ["Si", 0.0, 0.1667, 0.496], ["C", 0.1667, 0.6667, 0.482], ["C", 0.3333, 0.0, 0.482], ["C", 0.1667, 0.1667, 0.482], ["C", 0.3333, 0.5, 0.482], ["C", 0.5, 0.8333, 0.482], ["C", 0.5, 0.3333, 0.482], ["C", 0.6667, 0.6667, 0.482], ["C", 0.8333, 0.0, 0.482], ["C", 0.6667, 0.1667, 0.482], ["C", 0.8333, 0.5, 0.482], ["C", 0.0, 0.8333, 0.482], ["C", 0.0, 0.3333, 0.482], ["Si", 0.1667, 0.6667, 0.4401], ["Si", 0.3333, 0.0, 0.4401], ["Si", 0.1667, 0.1667, 0.4401], ["Si", 0.3333, 0.5, 0.4401], ["Si", 0.5, 0.8333, 0.4401], ["Si", 0.5, 0.3333, 0.4401], ["Si", 0.6667, 0.6667, 0.4401], ["Si", 0.8333, 0.0, 0.4401], ["Si", 0.6667, 0.1667, 0.4401], ["Si", 0.8333, 0.5, 0.4401], ["Si", 0.0, 0.8333, 0.4401], ["Si", 0.0, 0.3333, 0.4401], ["C", 1.0, 0.5, 0.4263], ["C", 0.1667, 0.8333, 0.4263], ["C", 0.0, 0.0, 0.4263], ["C", 0.1667, 0.3333, 0.4263], ["C", 0.3333, 0.6667, 0.4263], ["C", 0.3333, 0.1667, 0.4263], ["C", 0.5, 0.5, 0.4263], ["C", 0.6667, 0.8333, 0.4263], ["C", 0.5, 1.0, 0.4263], ["C", 0.6667, 0.3333, 0.4263], ["C", 0.8333, 0.6667, 0.4263], ["C", 0.8333, 0.1667, 0.4263], ["Si", 1.0, 0.5, 0.3843], ["Si", 0.1667, 0.8333, 0.3843], ["Si", 0.0, 0.0, 0.3843], ["Si", 0.1667, 0.3333, 0.3843], ["Si", 0.3333, 0.6667, 0.3843], ["Si", 0.3333, 0.1667, 0.3843], ["Si", 0.5, 0.5, 0.3843], ["Si", 0.6667, 0.8333, 0.3843], ["Si", 0.5, 1.0, 0.3843], ["Si", 0.6667, 0.3333, 0.3843], ["Si", 0.8333, 0.6667, 0.3843], ["Si", 0.8333, 0.1667, 0.3843], ["C", 0.1667, 0.6667, 0.3703], ["C", 0.3333, 0.0, 0.3703], ["C", 0.1667, 0.1667, 0.3703], ["C", 0.3333, 0.5, 0.3703], ["C", 0.5, 0.8333, 0.3703], ["C", 0.5, 0.3333, 0.3703], ["C", 0.6667, 0.6667, 0.3703], ["C", 0.8333, 0.0, 0.3703], ["C", 0.6667, 0.1667, 0.3703], ["C", 0.8333, 0.5, 0.3703], ["C", 0.0, 0.8333, 0.3703], ["C", 0.0, 0.3333, 0.3703], ["H", 0.1667, 0.6667, 0.3466], ["H", 0.3333, 0.0, 0.3466], ["H", 0.1667, 0.1667, 0.3466], ["H", 0.3333, 0.5, 0.3466], ["H", 0.5, 0.8333, 0.3466], ["H", 0.5, 0.3333, 0.3466], ["H", 0.6667, 0.6667, 0.3466], ["H", 0.8333, 0.0, 0.3466], ["H", 0.6667, 0.1667, 0.3466], ["H", 0.8333, 0.5, 0.3466], ["H", 0.0, 0.8333, 0.3466], ["H", 0.0, 0.3333, 0.3466], ["Si", 0.0033, 0.5013, 0.0013], ["Si", 0.1645, 0.8317, 0.0004], ["Si", 0.0043, 0.0009, 0.9996], ["Si", 0.1643, 0.3325, 0.001], ["Si", 0.3323, 0.667, 0.9998], ["Si", 0.3346, 0.1727, 0.9994], ["Si", 0.503, 0.501, 0.9991], ["Si", 0.6692, 0.8361, 0.9982], ["Si", 0.4965, 0.9985, 0.0011], ["Si", 0.6706, 0.3347, 0.0007], ["Si", 0.8341, 0.6663, 0.9995], ["Si", 0.831, 0.1676, 0.0007], ["C", 0.1689, 0.669, 0.0148], ["C", 0.3309, 0.0018, 0.013], ["C", 0.1681, 0.1685, 0.0143], ["C", 0.3343, 0.5006, 0.013], ["C", 0.5003, 0.8332, 0.0132], ["C", 0.5031, 0.3356, 0.0136], ["C", 0.6672, 0.6683, 0.0129], ["C", 0.8356, 0.0015, 0.0131], ["C", 0.6641, 0.1652, 0.0146], ["C", 0.8355, 0.5008, 0.0142], ["C", 1.0, 0.8328, 0.0137], ["C", 0.9989, 0.3326, 0.0144], ["Si", 0.1672, 0.6674, 0.0562], ["Si", 0.3324, 0.0004, 0.0556], ["Si", 0.1669, 0.1669, 0.0558], ["Si", 0.3338, 0.5002, 0.0555], ["Si", 0.5001, 0.833, 0.0555], ["Si", 0.5005, 0.3339, 0.0556], ["Si", 0.6665, 0.6669, 0.0552], ["Si", 0.8337, 1.0, 0.0553], ["Si", 0.6661, 0.1662, 0.0561], ["Si", 0.8336, 0.5002, 0.0559], ["Si", 0.9998, 0.833, 0.0556], ["Si", 0.9997, 0.3327, 0.0561], ["C", 0.1667, 0.5, 0.0697], ["C", 0.3333, 0.8333, 0.0697], ["C", 0.1667, 1.0, 0.0697], ["C", 0.3333, 0.3333, 0.0697], ["C", 0.5, 0.6667, 0.0697], ["C", 0.5, 0.1667, 0.0697], ["C", 0.6667, 0.5, 0.0697], ["C", 0.8333, 0.8333, 0.0697], ["C", 0.6667, 1.0, 0.0697], ["C", 0.8333, 0.3333, 0.0697], ["C", 0.0, 0.6667, 0.0697], ["C", 0.0, 0.1667, 0.0697], ["Si", 0.1667, 0.5, 0.1117], ["Si", 0.3333, 0.8333, 0.1117], ["Si", 0.1667, 1.0, 0.1117], ["Si", 0.3333, 0.3333, 0.1117], ["Si", 0.5, 0.6667, 0.1117], ["Si", 0.5, 0.1667, 0.1117], ["Si", 0.6667, 0.5, 0.1117], ["Si", 0.8333, 0.8333, 0.1117], ["Si", 0.6667, 1.0, 0.1117], ["Si", 0.8333, 0.3333, 0.1117], ["Si", 0.0, 0.6667, 0.1117], ["Si", 0.0, 0.1667, 0.1117], ["C", 0.1667, 0.6667, 0.1256], ["C", 0.3333, 0.0, 0.1256], ["C", 0.1667, 0.1667, 0.1256], ["C", 0.3333, 0.5, 0.1256], ["C", 0.5, 0.8333, 0.1256], ["C", 0.5, 0.3333, 0.1256], ["C", 0.6667, 0.6667, 0.1256], ["C", 0.8333, 0.0, 0.1256], ["C", 0.6667, 0.1667, 0.1256], ["C", 0.8333, 0.5, 0.1256], ["C", 0.0, 0.8333, 0.1256], ["C", 0.0, 0.3333, 0.1256], ["Si", 0.1667, 0.6667, 0.1675], ["Si", 0.3333, 0.0, 0.1675], ["Si", 0.1667, 0.1667, 0.1675], ["Si", 0.3333, 0.5, 0.1675], ["Si", 0.5, 0.8333, 0.1675], ["Si", 0.5, 0.3333, 0.1675], ["Si", 0.6667, 0.6667, 0.1675], ["Si", 0.8333, 0.0, 0.1675], ["Si", 0.6667, 0.1667, 0.1675], ["Si", 0.8333, 0.5, 0.1675], ["Si", 0.0, 0.8333, 0.1675], ["Si", 0.0, 0.3333, 0.1675], ["C", 1.0, 0.5, 0.1813], ["C", 0.1667, 0.8333, 0.1813], ["C", 0.0, 0.0, 0.1813], ["C", 0.1667, 0.3333, 0.1813], ["C", 0.3333, 0.6667, 0.1813], ["C", 0.3333, 0.1667, 0.1813], ["C", 0.5, 0.5, 0.1813], ["C", 0.6667, 0.8333, 0.1813], ["C", 0.5, 1.0, 0.1813], ["C", 0.6667, 0.3333, 0.1813], ["C", 0.8333, 0.6667, 0.1813], ["C", 0.8333, 0.1667, 0.1813], ["Si", 1.0, 0.5, 0.2233], ["Si", 0.1667, 0.8333, 0.2233], ["Si", 0.0, 0.0, 0.2233], ["Si", 0.1667, 0.3333, 0.2233], ["Si", 0.3333, 0.6667, 0.2233], ["Si", 0.3333, 0.1667, 0.2233], ["Si", 0.5, 0.5, 0.2233], ["Si", 0.6667, 0.8333, 0.2233], ["Si", 0.5, 1.0, 0.2233], ["Si", 0.6667, 0.3333, 0.2233], ["Si", 0.8333, 0.6667, 0.2233], ["Si", 0.8333, 0.1667, 0.2233], ["C", 0.1667, 0.6667, 0.2373], ["C", 0.3333, 0.0, 0.2373], ["C", 0.1667, 0.1667, 0.2373], ["C", 0.3333, 0.5, 0.2373], ["C", 0.5, 0.8333, 0.2373], ["C", 0.5, 0.3333, 0.2373], ["C", 0.6667, 0.6667, 0.2373], ["C", 0.8333, 0.0, 0.2373], ["C", 0.6667, 0.1667, 0.2373], ["C", 0.8333, 0.5, 0.2373], ["C", 0.0, 0.8333, 0.2373], ["C", 0.0, 0.3333, 0.2373], ["H", 0.1667, 0.6667, 0.261], ["H", 0.3333, 0.0, 0.261], ["H", 0.1667, 0.1667, 0.261], ["H", 0.3333, 0.5, 0.261], ["H", 0.5, 0.8333, 0.261], ["H", 0.5, 0.3333, 0.261], ["H", 0.6667, 0.6667, 0.261], ["H", 0.8333, 0.0, 0.261], ["H", 0.6667, 0.1667, 0.261], ["H", 0.8333, 0.5, 0.261], ["H", 0.0, 0.8333, 0.261], ["H", 0.0, 0.3333, 0.261], ["O", 0.0987, 0.1906, 0.7578], ["O", 0.5156, 0.1794, 0.823], ["O", 0.5045, 0.1663, 0.6919], ["Ti", 0.6918, 0.1781, 0.669], ["O", 0.4866, 0.4336, 0.7143], ["O", 0.5159, 0.4932, 0.6452], ["O", 0.8241, 0.4256, 0.8116], ["O", 0.1651, 0.8212, 0.9628], ["O", 0.6745, 0.0319, 0.694], ["O", 0.6831, 0.6626, 0.7545], ["Ti", 0.3279, 0.1011, 0.831], ["Ti", 0.8173, 0.8339, 0.664], ["O", 0.2376, 0.9181, 0.7527], ["O", 0.9267, 0.3386, 0.7605], ["Ti", 0.4703, 0.5079, 0.8209], ["O", 0.8391, 0.8901, 0.8438], ["La", 0.6967, 0.1907, 0.7881], ["La", 0.9183, 0.569, 0.7672], ["O", 0.3076, 0.1445, 0.6441], ["O", 0.9326, 0.9569, 0.6965], ["O", 0.0143, 0.9476, 0.899], ["O", 0.7771, 0.3931, 0.8731], ["La", 0.723, 0.5149, 0.9274], ["O", 0.3511, 0.5492, 0.8408], ["Ti", 0.1298, 0.1139, 0.6728], ["Ti", 0.7968, 0.5307, 0.839], ["O", 0.7462, 0.1018, 0.8335], ["O", 0.1819, 0.6603, 0.7817], ["O", 0.8818, 0.6959, 0.8084], ["Ti", 0.3908, 0.0629, 0.7269], ["O", 0.026, 0.5111, 0.9658], ["O", 0.6169, 0.4988, 0.8419], ["Ti", 0.6114, 0.7858, 0.7704], ["O", 0.9898, 0.5731, 0.9157], ["O", 0.4988, 0.4916, 0.9619], ["Ti", 0.6615, 0.9075, 0.8295], ["O", 0.7122, 0.7052, 0.6935], ["O", 0.101, 0.5161, 0.8602], ["O", 0.6636, 0.3814, 0.7572], ["Ti", 0.1572, 0.6654, 0.9422], ["O", 0.194, 0.8507, 0.6446], ["La", 0.5135, 0.7576, 0.9228], ["O", 0.5342, 0.8641, 0.8614], ["Ti", 0.9188, 0.8816, 0.8043], ["O", 0.7154, 0.7228, 0.9025], ["Ti", 0.8709, 0.8091, 0.878], ["O", 0.7088, 0.9048, 0.7378], ["La", 0.1998, 0.4661, 0.7601], ["O", 0.355, 0.4963, 0.9124], ["O", 0.3015, 0.6419, 0.6456], ["Ti", 0.9597, 0.4423, 0.8869], ["O", 0.2956, 0.9099, 0.812], ["O", 0.5138, 0.03, 0.7485], ["La", 0.6875, 0.4717, 0.6824], ["O", 0.8093, 0.3206, 0.6937], ["O", 0.6698, 0.8437, 0.9621], ["Ti", 0.6358, 0.1452, 0.9433], ["O", 0.6805, 0.8424, 0.6429], ["O", 0.0198, 0.0048, 0.9638], ["O", 0.1224, 0.0279, 0.8055], ["O", 0.8316, 0.6574, 0.9637], ["O", 0.3544, 0.8924, 0.6995], ["Ti", 0.5084, 0.3998, 0.7518], ["La", 0.6018, 0.1306, 0.8706], ["La", 0.9189, 0.0788, 0.9298], ["O", 0.9063, 0.6633, 0.7184], ["O", 0.6643, 0.3178, 0.6431], ["O", 0.4323, 0.7439, 0.7533], ["O", 0.6799, 0.3295, 0.9642], ["O", 0.7911, 0.938, 0.7917], ["O", 0.1628, 0.3304, 0.9639], ["O", 0.1667, 0.5119, 0.7136], ["La", 0.2815, 0.7534, 0.8526], ["O", 0.8156, 0.171, 0.9644], ["La", 0.9067, 0.1786, 0.72], ["O", 0.8193, 0.1637, 0.6433], ["La", 0.2505, 0.0172, 0.9227], ["O", 0.3283, 0.0224, 0.8672], ["O", 0.5907, 0.6983, 0.8098], ["Ti", 0.3511, 0.0134, 0.6669], ["O", 0.6743, 0.0425, 0.9148], ["O", 0.5422, 0.1995, 0.9163], ["O", 0.9909, 0.5141, 0.6447], ["O", 0.9777, 0.2883, 0.8978], ["La", 0.3357, 0.4838, 0.6781], ["La", 0.1162, 0.6538, 0.6823], ["O", 0.3601, 0.1929, 0.7518], ["O", 0.8379, 0.6854, 0.6446], ["Ti", 0.527, 0.8718, 0.7149], ["Ti", 0.8289, 0.7837, 0.7269], ["O", 0.1683, 0.2978, 0.644], ["O", 0.5019, 0.0209, 0.6431], ["O", 0.3354, 0.1917, 0.963], ["O", 0.3241, 0.2738, 0.8368], ["O", 0.4784, 0.7235, 0.6948], ["O", 0.971, 0.8896, 0.76], ["O", 0.2232, 0.0371, 0.6951], ["O", 0.9907, 0.9905, 0.6422], ["O", 0.5363, 0.9023, 0.7983], ["Ti", 0.3337, 0.8475, 0.7769], ["Ti", 0.1518, 0.0627, 0.7644], ["O", 0.2242, 0.2174, 0.9128], ["O", 0.2811, 0.7681, 0.9099], ["O", 0.3221, 0.6692, 0.9629], ["O", 0.9233, 0.6796, 0.8661], ["Ti", 0.3156, 0.3578, 0.9414], ["La", 0.2067, 0.3497, 0.8713], ["O", 0.134, 0.2392, 0.6982], ["O", 0.4122, 0.4491, 0.7811], ["O", 0.4894, 0.0008, 0.964]]}, "definitions": "The barrier for holes is the channel's valence edge less the insulator's, and that for electrons is the insulator's conduction edge less the channel's. By our own rule, the glass's valence edge passes over one filled level for every 20 anions, which in oxides usually puts it 0.2 to 0.7 eV under the highest, and with nitrogen can put it further. Its conduction edge passes over up to as many empty levels that are spread over fewer than ten atoms.", "run_times": ["r²SCAN and HSE06 on the channel's crystal (8 atoms): 8 s on 16 vCPUs (Intel Xeon).", "melt, quench and vibrations of the glass with PET-MAD, 6 runs (98 atoms): 758 to 932 s each on 4 vCPUs (Intel Xeon).", "r²SCAN relaxation of the glass in the DFT code, 6 runs (98 atoms): 260 to 879 s each on 16 vCPUs (AMD EPYC, Intel Xeon).", "levels of the glass in the DFT code, once with HSE06 and twice with dielectric-dependent PBE0, 6 runs (98 atoms): 252 to 942 s each on 16 vCPUs (AMD EPYC, Intel Xeon).", "melt and quench of the insulator on the channel with PET-MAD, 10 runs (278 atoms): 784 to 2,990 s each on 16 vCPUs (AMD EPYC, Intel Xeon).", "r²SCAN relaxation of the stack in the DFT code, 10 runs (374 atoms): 285 to 459 s each on 16 vCPUs (Intel Xeon)."]}